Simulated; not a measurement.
{"formula": "CsScTe2", "space_group": "R-3m", "property": "spin–orbit splittings at the band edges", "method": {"name": "r²SCAN with spin–orbit coupling", "program": "dft", "known_error": "In our tests on 11 semiconductors with no atom heavier than tellurium, r²SCAN's split-off energies were typically 5% under the measured ones (in Carrier and Wei, arXiv:cond-mat/0403409), while its gaps are usually too narrow, and its spin splittings have had only one test against measurement (Sakano et al., arXiv:1205.3005)."}, "notes": ["The bands, and so the gap, were made self-consistent with spin–orbit coupling, with no atom moved.", "The crystal has an inversion, which with time reversal keeps every level twofold, so no band's spins are split.", "Coordinates of k are in the reciprocal axes of the conventional cell.", "The remaining notes are on the crystal's structure and ground state.", "Without spin–orbit coupling, a narrow gap in r²SCAN+rVV10 of a compound of Sb, Te, Hg or Tl can be too wide as well as too narrow.", "With spin–orbit coupling a gap in r²SCAN+rVV10 is usually too narrow, so it needn't be nearer the real one than the gap without."], "caution": "Some of these results are doubtful; see the notes after them.", "structure": {"cell": {"a": 4.316, "c": 26.364}, "sites": [["Cs", "3a", 0, 0, 0], ["Sc", "3b", 0, 0, 0.5], ["Te", "6c", 0, 0, 0.2274]], "relaxed_in": "r²SCAN+rVV10", "starting_structure": "a calculated one, made by putting other elements into a structure from the Materials Project or the Crystallography Open Database and relaxing it with the learned potential PET-OMat"}, "values": {"r²SCAN_gap_without_the_coupling_eV": 1.1, "r²SCAN_gap_with_the_coupling_eV": 0.81, "valence_top_at": "Γ", "conduction_bottom_at": "zone-boundary point k = (0, 0.5, 1)", "valence_spin_splitting_meV": 0, "valence_spin_splitting_coefficient_α_eV_Å": 0, "conduction_spin_splitting_meV": 0, "conduction_spin_splitting_coefficient_α_eV_Å": 0}, "ground_state": {"method": "r²SCAN+rVV10", "program": "dft", "energy_above_hull_meV_per_atom": 0, "magnetic_order": "none"}, "notes_on_the_results": {"notes": ["Without the coupling, the valence edge at Γ has three levels within 416 meV. With it, the second pair of levels there lies 249 meV lower than the first, and the third 1.08 eV lower. The closest fit to one threefold level has a split-off energy of 884 meV. That doesn't count as a value, since levels so far apart may be unrelated, and fit by chance.", "Without the coupling, the conduction edge isn't a threefold level that lies clear of the other bands, so it gets no split-off energy."]}, "run_times": {"this_property": ["r²SCAN single point, 2 runs (4 atoms): 7 s (81 k-points) and 11 s (338 k-points) on 4 vCPUs (Intel Xeon).", "r²SCAN single point with band energies, 2 runs (4 atoms, 81 k-points): 4 s (bands at 8 k-points) and 6 s (bands at 51 k-points) on 4 vCPUs (Intel Xeon).", "r²SCAN+SOC single point with band energies (4 atoms, 81 k-points, with a search for the band edges over many further k-points): 8 s on 16 vCPUs (Intel Xeon).", "Together these used 4.0 vCPU-minutes."]}}